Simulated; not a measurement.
{"formula": "Sb2Te2Se", "space_group": "R-3m", "property": "phonon-limited carrier mobility", "of": {"carriers": "electrons"}, "method": {"name": "An attempt at the Boltzmann equation with all phonons and electron–phonon matrix elements in PBEsol at the structure given", "program": "ABINIT 10.8.3"}, "notes": ["The remaining notes are on the crystal's structure and ground state.", "The ground state's two gaps alone don't show whether spin–orbit coupling has inverted the bands.", "Without spin–orbit coupling, a narrow gap in r²SCAN+rVV10 of a compound of Sb, Te, Hg or Tl can be too wide as well as too narrow.", "With spin–orbit coupling a gap in r²SCAN+rVV10 is usually too narrow, unless the bands are inverted, so it needn't be nearer the real one than the gap without."], "caution": "Some of these results are doubtful; see the notes after them.", "structure": {"cell": {"a": 4.199, "c": 30.501}, "sites": [["Sb", "6c", 0, 0, 0.3919], ["Te", "6c", 0, 0, 0.218], ["Se", "3a", 0, 0, 0]], "relaxed_in": "r²SCAN+rVV10", "starting_structure": "a measured one from the Crystallography Open Database"}, "values": {"drift_mobility_300K_cm2_per_V_s": null}, "ground_state": {"method": "r²SCAN+rVV10", "program": "our DFT code", "energy_above_hull_meV_per_atom": 0, "magnetic_order": "none"}, "notes_on_the_results": {"notes": ["No value is given, since we calculate the scattering in PBEsol, in which this crystal's valence and conduction bands overlap or lie under 0.1 eV apart, or else meet once spin–orbit coupling is added.", "The remaining notes are on the crystal's structure and ground state.", "Learned potentials relaxed some other structures of this formula and put them higher, and DFT didn't calculate them, so one may still be lower."], "on_the_method": {"known_error": "It leaves out defects, dopants, polarons and two-phonon scattering, and our tests, in which ten mobilities came out 0.7 to 3.2 times those measured, had no run that failed a check, as this one did."}}, "run_times": {"this_property": ["ABINIT, PBEsol search for band valleys with its ground state (5 atoms): 1.9 min on 32 vCPUs (Intel Xeon)."]}}